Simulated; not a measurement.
{"formula": "Y2Mo4O15", "space_group": "P2_1/c", "property": "point defect", "of": {"defect": "Mo vacancy", "site_is_one_of": [["Mo", "4e", 0.1196, 0.0962, 0.1551], ["Mo", "4e", 0.4195, 0.7435, 0.9893]]}, "method": {"name": "r²SCAN supercell at one k-point, searched from several starting structures in PBEsol, corrected for its size, and set against HSE06's band edges", "program": "VASP 6.6.1, with our DFT code for the band edges and the permittivity, and pydefect 0.10.1 for the correction"}, "notes": ["Charges from +2 to −6 were calculated, in a supercell of 84 atoms whose images lie 11.0 Å apart. There, at one mean-value k-point, away from Γ, VASP relaxed 55 defect structures with PBEsol, and then, with r²SCAN, the best at each charge that the defect held. A relaxation stops, often at its first step in the second functional, once it is predicted to gain under 4 meV more in the first or 8 meV in the second, and that gain is counted. One that runs out of steps may have up to 50 meV left. The size correction (after Kumagai and Oba) uses a static permittivity of 8.0 to 9.1 by axis.", "Only the nearest neighbours are listed, so longer bonds may be left out.", "The remaining notes are on the crystal's structure and ground state.", "In a wide-gap oxide of Ti, V, Nb, Ta, Mo or W, the gap in r²SCAN is typically 0 to 15% below the measured edge of absorption, by our tests."], "caution": "Some of these results are doubtful; see the notes after them.", "structure": {"cell": {"a": 6.818, "b": 9.605, "c": 10.587, "beta": 105.27}, "sites": [["Y", "4e", 0.2892, 0.0231, 0.7246], ["Mo", "4e", 0.1196, 0.0962, 0.1551], ["Mo", "4e", 0.4195, 0.7435, 0.9893], ["O", "2a", 0, 0, 0], ["O", "4e", 0.0523, 0.0292, 0.2914], ["O", "4e", 0.1108, 0.2227, 0.6461], ["O", "4e", 0.2557, 0.6352, 0.3843], ["O", "4e", 0.2814, 0.6529, 0.0821], ["O", "4e", 0.3767, 0.0567, 0.1812], ["O", "4e", 0.3802, 0.168, 0.9006], ["O", "4e", 0.4791, 0.1266, 0.6039]], "relaxed_in": "r²SCAN", "starting_structure": "a measured one from the Crystallography Open Database"}, "values": {"stable_charges": null, "transition_levels": null, "formation_energy_with_fermi_level_at_valence_band_top_eV": null, "formation_energy_with_fermi_level_in_mid_gap_eV": null}, "ground_state": {"method": "r²SCAN", "program": "our DFT code", "energy_above_hull_meV_per_atom": 0, "magnetic_order": "none"}, "notes_on_the_results": {"notes": ["The band edges are HSE06's, by our DFT code, 4.8 eV apart. Aligned by the mean electrostatic potential, HSE06's valence-band top lies 0.69 eV below r²SCAN's, and its conduction-band bottom 0.35 eV above r²SCAN's, whose gap is 3.76 eV with the supercell's settings. Unless it is said below, a deep level stays put while those edges move, so its depth changes by that edge's shift.", "The defect's levels aren't settled, since at a charge of −4 the whole cell rearranged. Started from the same rearrangement, the perfect supercell gains nothing that matters in PBEsol, so the rearrangement is the defect's own, and reaches too far for this cell.", "The study goes on without counting those runs of the defect, so none of the numbers below is settled. As the Fermi level rises through the gap, the defect's charge goes from +2 to +1, then 0, then −1, then −3. (+2/+1) lies 0.68 eV above the valence-band top and 4.12 eV below the conduction-band bottom. (+1/0) lies 1.93 eV above the valence-band top and 2.87 eV below the conduction-band bottom. (0/−1) lies 2.14 eV above the valence-band top and 2.66 eV below the conduction-band bottom. (−1/−3) lies 4.04 eV above the valence-band top and 0.75 eV below the conduction-band bottom. It takes more than one electron at once (negative U), and there the charge −2 lies 0.21 eV higher.", "At a charge of −3, with one unpaired electron and 97% of the atoms' spin on two O, one O atom nearby moves 1.2 Å, and then has 1 O at 1.35 Å, while 2 other O atoms move 0.9 to 1.1 Å. At a charge of −1, with one unpaired electron and 97% of the atoms' spin on three O, one O atom nearby moves 2.1 Å, into the empty site, and then has 2 O at 1.34 to 1.38 Å. At a charge of 0, one O atom nearby moves 2.3 Å, into the empty site, and then has 1 O at 1.28 Å, while one other O atom moves 1.2 Å, and 3 atoms have between them formed 2 O–O bonds of 1.29 Å. At a charge of +1, with one unpaired electron and 90% of the atoms' spin on two O, one O atom nearby moves 1.8 Å, into the empty site, and then has 1 O at 1.25 Å, while one other O atom moves 1.7 Å, and 4 atoms have between them formed 2 O–O bonds of 1.25 to 1.37 Å. At a charge of +2, one O atom nearby moves 1.8 Å, into the empty site, and then has 1 O at 1.29 Å, while one other O atom moves 1.6 Å towards the site, and 4 atoms have between them formed 2 O–O bonds of 1.22 to 1.29 Å.", "Formation energy, not settled: 6.44 eV with the Fermi level in mid-gap (4.09 eV at the valence-band top and 2.53 eV at the conduction-band bottom), under the conditions of growth that favour the defect most, with a chemical potential, counted from the element at 0 K, of −5.04 eV for Mo, in equilibrium with O₂ gas at 1000 K and 1 bar and solid Y₂Mo₃O₁₂ (structure by analogy). Under the conditions that favour it least, it costs 1.71 eV more.", "At a charge of 0 the defect can capture an electron from the conduction-band bottom, which frees 2.66 eV. Its luminescence isn't settled, since its levels aren't, so these numbers are only for information. The atoms then rearrange, by 11.6 amu^½ Å in mass-weighted distance, and give 1.15 eV to phonons, so the emission peaks at 1.51 eV. Of that relaxation, 0.35 eV is the correction for the cell's size, mostly for the ions' polarisation beyond it. The motion and its forces are only those within the cell. An atom moves by 1.5 Å or more, so that distance is too long if a like site lies nearer. By the forces that set off that motion, the phonons' mean energy is 89 meV, and so the Huang–Rhys factor is 13. That makes the band 0.75 eV wide at half its height in the cold, and 0.78 eV at 300 K. The two states' parabolas cross 0.50 eV up, which is the classical barrier to capture without light. Any error in HSE06's gap passes into these energies.", "At a charge of −2 and −4 at least one starting structure didn't settle, or rearranged the whole cell, and is left out. It didn't settle on every site, so a lower one may have been missed. At a charge of −4 or above, the vacancy's holes can bond the anions around it in many ways. So further starting structures brought those anions together, or moved one towards the empty site. The most promising new structures, if any, were also relaxed in r²SCAN, and count where it finds them clearly lower. A still lower one isn't ruled out.", "These further numbers aren't settled. Another state at a charge of −4 isn't counted, since the whole cell rearranged. If it is counted, then by r²SCAN's own states, at +2, +1, 0, −1, −2, −3, −4, −5 and −6, (−3/−4) lies 0.27 eV below the conduction-band bottom."], "on_the_method": {"known_error": "This sort of defect wasn't checked systematically, but donors' levels deeper than 0.1 eV were 0.4 eV from measured ones on average, and anion vacancies' 0.6 eV; formation energies were 0.5 eV off for Schottky and Frenkel pairs, nearly all in halides, and a like calculation of neutral oxygen vacancies was 0.8 eV off."}}, "run_times": {"this_property": ["Our DFT code, r²SCAN single point (42 atoms, 20 k-points): 65 s on 4 vCPUs (Intel Xeon Platinum 8259CL).", "Our DFT code, HSE06 single point with band energies (42 atoms, 12 k-points, bands at 2 k-points): 2.4 min on 32 vCPUs (AMD EPYC).", "Our DFT code, r²SCAN single point with band energies (42 atoms, 36 k-points, bands at 4 k-points): 15 s on 16 vCPUs (AMD EPYC).", "Our DFT code, r²SCAN DFPT Γ-point phonons, permittivity and Born charges with their ground state (42 atoms, 20 k-points, further k-points of its own for the field's response): 2.8 min on 16 vCPUs (AMD EPYC).", "pydefect, finite-size charge corrections, 54 runs: 2 to 4 s each on 4 vCPUs, summing to 2.4 min.", "Its runs, timed or not, include those on the perfect crystal, and any on an element, but not those behind its hull of competing phases."]}}